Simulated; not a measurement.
{"formula": "Co2Ir", "space_group": "Cm", "property": "magnetic moments under pressure", "method": {"name": "r²SCAN, from cells of slightly less and more volume with the shape and atoms relaxed, at 0 K", "program": "dft", "known_error": "In our tests of r²SCAN on three strongly magnetic metals, the net moment's fall with pressure was within 12% of the measured one in two of them, but three times too small in YFe₂, and in 29 crystals whose d ln m/d ln V was 1 or more, another meta-GGA found no magnetic order in half, and typically differed by a factor of two in the rest."}, "notes": ["The values leave out spin–orbit coupling.", "The remaining notes are on the crystal's structure and ground state.", "r²SCAN puts the magnetic metals Cr, Fe and Co too low in energy beside many of their compounds, so one that has been made can seem unstable, most of all where that element is among its competing phases.", "r²SCAN can give a metal moments that are too large, or that the real one lacks, and can choose the wrong order."], "structure": {"cell": {"a": 9.406, "b": 2.638, "c": 6.082, "beta": 104.44}, "sites": [["Co", "2a", 0, 0, 0], ["Co", "2a", 0.055, 0, 0.611], ["Co", "2a", 0.3373, 0, 0.6694], ["Co", "2a", 0.6662, 0, 0.348], ["Ir", "2a", 0.3894, 0, 0.2829], ["Ir", "2a", 0.7178, 0, 0.9383]], "relaxed_in": "r²SCAN", "starting_structure": "a calculated one from the Alexandria database"}, "values": {"log_moment_slope_with_log_volume": 0.73, "hydrostatic_bulk_modulus_GPa": 260}, "ground_state": {"method": "r²SCAN", "program": "dft", "energy_above_hull_meV_per_atom": 22, "magnetic_order": "ferromagnetic"}, "notes_on_the_results": {"notes": ["With 2% less and more volume (steps of 0.02 in ln V), and the shape and atoms relaxed, in the same magnetic order, the pressure changes by +5.43 and −4.96 GPa, which is a bulk modulus of 260 GPa. Each 1% of volume changes a by 0.33%, b by 0.34% and c by 0.33%, and the angles too.", "The integral of the spin density's size, which is 1.65 μB per atom, changes by −1.54% when squeezed and by +1.39% when stretched, so d ln m/d ln V is 0.73. The net moment changes by −0.060 and +0.053 μB per formula unit."]}, "run_times": {"this_property": ["r²SCAN relaxation in a fixed cell, 9 runs (6 atoms, 1,152 k-points, spin-polarised): from 39 s (2 steps) to 59 s (4 steps) on 16 vCPUs (AMD EPYC), summing to 7.2 min."]}}